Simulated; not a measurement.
{"step": "NH3* + Cl* → NH2* + HCl*", "face": "tetragonal MoSi₂(112)", "about": "Part of a network of reactions for the thermal atomic layer deposition of MoSi2 on itself. The slab was cut from the crystal at rev-vdW-DF2's lattice (a = 3.215, c = 7.867 Å), and is 8.3 Å thick, with its lowest 57% of atoms held and Si outermost. In rev-vdW-DF2 it had the lowest surface energy of 19 endings of 9 low-index faces that aren't polar, each in its smallest cell, at chemical potentials midway between those of the film's equilibria with its two neighbouring solids. In rev-vdW-DF2's tests of this slab with Cl, CO and an adatom, a finer k-mesh than the energies' moved an energy of adsorption by up to 0.02 eV (1.8%), a wider cell (where the site was the same) by 0.03 eV (2.3%), and more held layers by 0.09 eV (7.4%), where the percentages are of those energies' mean size. Its outer atoms shift off their symmetric places, in patterns that lie within 0.02 eV a cell of one another. The film is taken to be this form of the crystal, though it may grow in another, or be amorphous.", "method": "Plane-wave PAW DFT in our DFT code. rev-vdW-DF2 made the structures and vibrations, from starts that learned potentials proposed, and r²SCAN+rVV10, optB88-vdW and RPBE are single points on those structures. optB88-vdW is close kin to rev-vdW-DF2, so their agreement shows little, and RPBE has no dispersion, so it binds large fragments too weakly. A star marks what is adsorbed. Each fragment is alone in its cell on a clean face, where a film that grows is crowded and rough. Energies are electronic, with no zero-point energy unless they say so. The slab is Mo24Si60, with its lowest 48 atoms held, in a cell of 1.24 nm² by 25 Å, with a dipole correction. Its k-mesh is 2×2 shifted for structures and 3×3 for energies, which are extrapolated from a Gaussian smearing of 0.2 eV. Each energy had a search for lower electronic states. rev-vdW-DF2's also tested for a magnet, and the other methods have spin only where it found one. Wavenumbers are with the slab held still, so by the reduced mass the stretch of a bond to one of its atoms is too low, by up to about half where that atom is much the lighter. Reactants and products are each at their lowest found, and apart, from runs that aren't among those timed here. Atoms count as bonded within 1.22 times the sum of their covalent radii plus 0.1 Å, and hollows of different stacking aren't told apart.", "search": "The learned potential PET-MAD began 18 scans and 40 guesses with the bonds half made, and refined the lowest, which it also tried at 24 other places. Another learned potential climbed from 32 copies of the lowest tops. DFT tried 3 of the lowest paths, and a lower one may exist. Moves between sites and conformers are taken to be faster than the step. One calculator jumped between all these structures, which is the likely cause of any warning on its trajectory's energy.", "known_errors": ["Against 15 barriers of small molecules on Ru, Rh, Ir and NiAl, derived from measurements (three are those of functionals that match molecular beams, one of them RPBE), the mean absolute error was 0.41 eV (46% of the mean size) in rev-vdW-DF2, 0.50 (55%) in r²SCAN+rVV10, 0.35 (39%) in optB88-vdW and 0.16 (18%) in RPBE. On average rev-vdW-DF2 put the 7 from the gas 0.56 eV (77%) too low, the 5 splittings on the surface 0.29 eV (31%) too low and the 3 recombinations 0.28 eV (22%) too high. In rev-vdW-DF2, 29 differences between them of over 0.2 eV (0.87 on average) were 58% off, and 86% had the right sign. So rev-vdW-DF2 missed our pass mark (0.2 eV and 25%, with differences under 50% off and 85% right in sign). RPBE met it. Trends between faces are barely tested. No measured case had a halogen, a precursor or a large ligand, or was on Mo or a silicide.", "A random 162 steps were searched again on PET-MAD alone, about three times as hard and from another seed. In rev-vdW-DF2 its top was over 0.1 eV lower (about 14% of a typical barrier) in 24, and that much higher in 11. Only 10 of the lower ones were converged saddles that lead to the products, and those were at most 0.5 eV lower.", "As a test of the program alone, VASP made r²SCAN+rVV10 single points on the same structures for 1099 steps of smaller fragments without spin. Its barriers differed from our DFT code's by a mean 0.004 eV (0.6% of their mean size), and by at most 0.03."], "outcome": "The top is a saddle that was converged on DFT's forces, with a negative curvature along its mode. DFT relaxations from its two sides gave the structures before and after it. Those could stop at 0.05 eV/Å, so either may be a shelf and no true minimum.", "top_above_the_reactants_eV": {"rev-vdW-DF2": 1.2, "r²SCAN+rVV10": 1.33, "optB88-vdW": 1.15, "RPBE": 1.16, "range": "0.18 eV, 15% of their mean size (0.18 eV without RPBE)"}, "reaction_energy_eV": {"rev-vdW-DF2": 1.17, "r²SCAN+rVV10": 1.3, "optB88-vdW": 1.12, "RPBE": 1.15, "range": "0.18 eV, 15% of their mean size (0.18 eV without RPBE)", "signs": "agree"}, "rates": {"about": "By transition-state theory, at kT/h over the highest in free energy of the top and the two sides, with no tunnelling, diffusion or count of equivalent paths. Where two fragments meet, a constant is per site, and is to be multiplied by both coverages. The adsorbate's atoms vibrate harmonically on a rigid slab, with imaginary modes and those under 50 cm⁻¹ raised to that, which understates the entropy of what is loosely bound.", "°C": [200, 300, 400], "forward": {"rev-vdW-DF2_zero_point_change_to_the_top_eV": -0.18, "rev-vdW-DF2_prefactor_over_the_top_at_300_°C_per_s": "5.3e+13", "log10_rate_constant_per_s": {"rev-vdW-DF2": [2.8, 4.8, 6.2], "r²SCAN+rVV10": [1.4, 3.7, 5.3], "optB88-vdW": [3.3, 5.2, 6.6], "RPBE": [3.1, 5.1, 6.5], "range": [1.9, 1.5, 1.3], "range_without_RPBE": [1.9, 1.5, 1.3]}}, "backward": {"rev-vdW-DF2_zero_point_change_to_the_top_eV": 0.0, "rev-vdW-DF2_prefactor_over_the_top_at_300_°C_per_s": "5.5e+12", "log10_rate_constant_per_s": {"rev-vdW-DF2": [12.4, 12.5, 12.5], "r²SCAN+rVV10": [12.4, 12.5, 12.5], "optB88-vdW": [12.4, 12.5, 12.5], "RPBE": [12.6, 12.6, 12.7], "range": [0.2, 0.1, 0.2], "range_without_RPBE": [0.0, 0.0, 0.0]}}}, "in_rev-vdW-DF2": {"apart": {"NH3*": "N to 1 Si", "Cl*": "Cl to 1 Si", "HCl*": "no bond to the slab", "NH2*": "N to 1 Si"}, "along_the_path": {"before": {"eV_against_the_top_on_the_structures_mesh": -1.29, "parting_N1–H3_Å": 1.03, "forming_H3–Cl5_Å": 2.7, "bonded": "N to 1 Si; Cl to 1 Si"}, "top": {"eV_against_the_top_on_the_structures_mesh": 0.0, "parting_N1–H3_Å": 2.88, "forming_H3–Cl5_Å": 1.3, "bonded": "N to 1 Si"}, "after": {"eV_against_the_top_on_the_structures_mesh": -0.06, "parting_N1–H3_Å": 3.96, "forming_H3–Cl5_Å": 1.32, "bonded": "N to 1 Si"}}, "at_the_top": {"bonds_to_the_slab_Å": {"N1–Si(s)": [1.72]}, "own_bonds_Å": {"N1–H2": 1.02, "N1–H4": 1.02, "H3–Cl5": 1.3}, "bader_charge_e": -0.77, "bader_charges_e": {"N1": -1.51, "H2": 0.39, "H3": 0.28, "H4": 0.38, "Cl5": -0.31}, "work_function_eV": {"clean": 4.58, "with_it": 4.48}, "largest_move_of_a_slab_atom_Å": 0.17, "wavenumbers_cm-1": "240i 22 40 47 126 147 218 308 356 654 743 1503 2749 3444 3547", "structure_Å": "N1 0.00 0.00 1.88; H2 0.49 0.71 2.43; H3 2.76 -0.76 2.15; H4 -0.61 -0.59 2.44; Cl5 3.39 -0.11 3.08; Si(s) 0.01 0.01 0.16"}}, "notes_on_the_results": {"doubts": ["The minimum just before the top, with the reactants side by side, lies 0.13 eV below them apart, so the barrier from there is that much higher."]}, "run_times": ["a search for a fragment's poses with the learned potential PET-MAD (88 atoms): 139 s on 16 vCPUs (AMD EPYC).", "a search for a step's saddles with the learned potential PET-MAD (89 atoms): 1,944 s on 16 vCPUs (AMD EPYC).", "rev-vdW-DF2 search for a saddle and its ends in our DFT code, with the learned potential PET-MAD choosing the steps (89 atoms): 945 s on 16 vCPUs (AMD EPYC).", "rev-vdW-DF2 relaxation of a slab in our DFT code (84 atoms): 23 s on 16 vCPUs (AMD EPYC).", "rev-vdW-DF2 single point on a slab in our DFT code, with a search for lower electronic states, 3 runs (84 to 89 atoms): 16 to 364 s each on 16 vCPUs (AMD EPYC).", "r²SCAN+rVV10 single point on a slab in our DFT code, with a search for lower electronic states, 2 runs (84 to 89 atoms): 92 to 180 s each on 16 vCPUs (AMD EPYC).", "optB88-vdW single point on a slab in our DFT code, with a search for lower electronic states, 2 runs (84 to 89 atoms): 29 to 50 s each on 16 vCPUs (AMD EPYC).", "RPBE single point on a slab in our DFT code, with a search for lower electronic states, 2 runs (84 to 89 atoms): 41 to 47 s each on 16 vCPUs (AMD EPYC).", "searches for saddles and their ends with a learned potential, and not DFT (89 atoms): 33 s on one shared H100.", "rev-vdW-DF2 force constants of an adsorbate by finite differences in our DFT code (89 atoms): 511 s on 16 vCPUs (AMD EPYC)."]}